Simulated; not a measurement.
{"formula": "BaPa2F11", "space_group": "Ibam", "property": "relaxed structure and formation energy", "method": {"name": "r²SCAN", "program": "dft", "known_error": "On compounds of Pa to Cm in our tests, with or without rVV10, it missed over 50 measured formation enthalpies by 0.07 to 0.08 eV per atom and 147 volumes by 2.2% on average. Its competing phases and elements may have used any of our builds. Put on one zero, their energies agreed within 0.13 meV per atom in nine of ten, but about one magnetic run in fifty ended in another state."}, "notes": ["A learned potential took the relaxation's first steps, and DFT finished it. No distortion of lower symmetry was looked for, except any that an order of spins or orbitals brings, so the crystal may be unstable against one.", "The values with spin–orbit coupling rest on a further run, with no atom moved and the spins started along c. All the others leave it out. With Pa to Cm we haven't tested the coupling's effect on the formation energy against measurement, and it can differ much between functionals and between programs.", "The hull is built from a list of measured and predicted phases of these elements, in the same method. Most of those were relaxed by a learned potential and then loosely by DFT, which in a few left the potential's cell as it was.", "In our tests the cohesive energies of Th to Cm missed by up to 1 eV per atom.", "The states at the Fermi level are averaged over about 0.1 eV.", "A label such as F1 counts that element's sites, in the structure's order.", "The formation energy is relative to bcc Ba, tetragonal Pa and F₂ molecules.", "Our list of phases has no other structure of this formula, so none was compared.", "Few compounds of Pa have been made, so a missing competing phase is likelier than usual.", "A partly filled 5f shell has several states in r²SCAN, and a calculation can end in one that is up to 0.1 eV per atom above the lowest, with another gap and another ranking of the magnetic orders.", "The moments on protactinium are the spins alone, without the orbital moment, which opposes the spin and is usually as large or larger. The real moments on protactinium, and their order, may be quite different, or they may vanish.", "Protactinium has no stable isotope, so this crystal is radioactive.", "r²SCAN can give a metal moments that are too large, or that the real one lacks, and can choose the wrong order."], "caution": "Some of these results are doubtful; see the notes after them.", "values": {"formation_energy_eV_per_atom": -4.137, "energy_above_hull_meV_per_atom": 24, "cohesive_energy_eV_per_atom": 5.88, "band_gap_eV": 0.0, "states_at_fermi_level_per_eV_per_atom": 0.56, "unenhanced_sommerfeld_coefficient_mJ_per_K2_per_mol_of_atoms": 1.32, "density_g_per_cm3": 4.75, "volume_Å3_per_atom": 20.19, "magnetic_order": "ferromagnetic", "kind_of_order_is_decided_in_this_method": false, "net_moment_μB_per_formula_unit": 1.0, "formation_energy_with_spin_orbit_eV_per_atom": -4.15, "band_gap_with_spin_orbit_eV": 0.0, "states_at_fermi_level_with_spin_orbit_per_eV_per_atom": 0.58, "dimensions_of_bonding": 3, "is_polar": false, "nearest_neighbours_Å": {"Pa–F": 2.14, "Ba–F": 2.67}, "neighbours": {"Ba": "8 F (4 at 2.67 and 4 at 2.69 Å) [BaF₈ square antiprism]", "Pa": "7 F at 2.14 to 2.39 Å", "F1": "2 Pa at 2.30 Å (180° apart)", "F2": "2 Pa at 2.22 and 2.39 Å (159° apart)", "F3": "1 Pa at 2.14 Å and 1 Ba at 2.67 Å", "F4": "1 Pa at 2.14 Å and 1 Ba at 2.69 Å"}, "lowest_mixture_of_other_formulas": [{"formula": "Pa2F9", "space_group": "I-43m", "share_of_atoms": 0.393, "formation_energy_eV_per_atom": -4.128, "structure_is_by_analogy": true}, {"formula": "BaPaF7", "space_group": "Pa-3", "share_of_atoms": 0.321, "formation_energy_eV_per_atom": -4.164, "structure_is_by_analogy": true}, {"formula": "BaPaF6", "space_group": "P-1", "share_of_atoms": 0.286, "formation_energy_eV_per_atom": -4.204, "structure_is_by_analogy": true}], "energy_above_that_mixture_meV_per_atom": 24}, "structure": {"cell": {"a": 8.557, "b": 10.814, "c": 12.221}, "sites": [["Ba", "4a", 0, 0, 0.25], ["Pa", "8j", 0.1422, 0.3194, 0], ["F", "4d", 0.5, 0, 0], ["F", "8j", 0.1331, 0.7159, 0], ["F", "16k", 0.0942, 0.1918, 0.1297], ["F", "16k", 0.2395, 0.0766, 0.3761]], "relaxed_in": "r²SCAN", "before_relaxation": {"source": "a calculated one from the Alexandria database", "space_group": "Ibam", "cell": {"a": 8.631, "b": 10.88, "c": 12.336}, "sites": [["Ba", "4a", 0, 0, 0.25], ["Pa", "8j", 0.1431, 0.3198, 0], ["F", "4d", 0.5, 0, 0], ["F", "8j", 0.1335, 0.717, 0], ["F", "16k", 0.0942, 0.1932, 0.1297], ["F", "16k", 0.2402, 0.0759, 0.3764]]}}, "notes_on_the_results": {"notes": ["Through its 8 F, Ba shares corners with 8 Pa. Through its 7 F, Pa shares corners with 4 Ba and 3 Pa.", "The relaxed crystal is itself among the listed phases, one from Alexandria.", "The magnetic order is undecided, since the lowest states are too close to rank with confidence.", "Any gap is under 0.05 eV. Its Fermi level lies less than 0.1 eV above a gap of about 4.9 eV, with 2 electrons between them for every 28 atoms, and less than 0.1 eV below a gap of about 0.7 eV, with 2 holes between them for every 28 atoms. r²SCAN puts the filled 5f levels of protactinium too high and the empty ones too low, which can close a gap, and then makes its magnetic order unreliable. Such salts are usually insulators, so the real crystal may well have a gap."]}, "run_times": {"relaxation_and_ground_state": ["The learned potential PET-MAD, first guess at the structure, which DFT may not use (28 atoms): 19 s on 4 vCPUs (AMD EPYC).", "r²SCAN single point, 15 runs (spin-polarised): from 8 s (28 atoms, 3×3×3 k-mesh) to 1.9 min (56 atoms, 72 k-points) on 16 vCPUs, summing to 9.6 min.", "r²SCAN single point (28 atoms, 45 k-points, light settings): 29 s on 4 vCPUs (Intel Xeon).", "r²SCAN relaxation (28 atoms, 96 k-points, spin-polarised, 6 steps): 67 s on 16 vCPUs (Intel Xeon).", "r²SCAN single point with band energies, 2 runs (28 atoms, 144 k-points, spin-polarised): 92 s (bands at 25 k-points) and 1.7 min (bands at 76 k-points) on 16 vCPUs (Intel Xeon).", "r²SCAN single point with density of states (28 atoms, 45 k-points, 360-point k-mesh for the density of states, spin-polarised): 42 s on 16 vCPUs (AMD EPYC).", "r²SCAN+SOC single point with density of states (28 atoms, 45 k-points, 360-point k-mesh for the density of states): 15 min on 16 vCPUs (Intel Xeon).", "Together these used 8.0 vCPU-hours."]}}